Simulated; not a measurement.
{"formula": "Co2Ir3", "space_group": "R-3m", "property": "Bader charges", "method": {"name": "r²SCAN, with Bader's analysis of the density", "program": "our DFT code", "known_error": "In our tests on over 100 crystals, our DFT code's and VASP's mean charges of an element differed by 0.01 e in the median, and by about 0.3 e at most, in perchlorates, where our DFT code's match a calculation with all the electrons."}, "notes": ["Sites are numbered by element in the order of the structure's list, and are given only where an element's atoms differ by 0.05 e or more.", "A Bader charge is not an oxidation state: in a salt it's usually smaller, and in an alloy it also counts how the atoms share the space.", "Our own script averages the atoms' charges, and gives any maximum of the density on a bond between two like atoms of a non-metal or metalloid to those atoms.", "Electrons between the atoms, as in an electride, count as an atom's unless the density has a maximum there.", "The values leave out spin–orbit coupling.", "The remaining notes are on the crystal's structure and ground state.", "r²SCAN puts the magnetic metals Cr, Fe and Co too low in energy beside many of their compounds, so one that has been made can seem unstable, most of all where that element is among its competing phases.", "r²SCAN can give a metal moments that are too large, or that the real one lacks, and can choose the wrong order."], "values": {"mean_charges_e": {"Co": 0.42, "Ir": -0.28}, "charges_of_unlike_sites_e": {"Ir1": -0.41, "Ir2": -0.22}, "mean_basin_volumes_Å3": {"Co": 10.2, "Ir": 15.0}}, "structure": {"cell": {"a": 2.668, "c": 31.848}, "sites": [["Co", "6c", 0, 0, 0.3991], ["Ir", "3a", 0, 0, 0], ["Ir", "6c", 0, 0, 0.2027]], "relaxed_in": "r²SCAN", "starting_structure": "a calculated one from the Alexandria database"}, "ground_state": {"method": "r²SCAN", "program": "our DFT code", "energy_above_hull_meV_per_atom": 39, "magnetic_order": "antiferromagnetic"}, "run_times": {"this_property": ["Our DFT code, r²SCAN single point with Bader charges (5 atoms, 1,568 k-points, spin-polarised): 1.7 min on 4 vCPUs (AMD EPYC)."]}}